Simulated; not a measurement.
{"material": "amorphous SiO₂/largely crystalline HfO₂ with an oxide layer of 50% Lu and 50% Ti", "family": "dipole layers between amorphous silica and largely crystalline hafnia", "design": {"dopant": "Lu", "codopant": "Ti", "share": 50}, "added_cations_1e14_per_cm2": {"Lu": 3.63, "Ti": 3.63}, "method": "Learned potentials made this structure. NEP89 quenched the two films, and PET-MAD relaxed them, and then, with every mass set to 25 u, melted the middle of the stack at 5000 K, held it at 3200 K for 4.5 ps, cooled it to 1400 K in 9 ps and then to 100 K, and relaxed it. r²SCAN at 500 eV (PAW, Γ point, dipole correction) then relaxed it for up to 12 steps, towards 0.12 eV/Å. Atoms tagged 0 stayed where the potentials put them, and those tagged 2 moved as one body. The undoped stacks' and crystalline oxides' values were calculated beforehand in the DFT code, with the same PAW files. A threshold shift is the vacuum step of a blank, which is the same stack with a layer of HfO₂, less this stack's.", "check_against_measurements": "This method missed its check: for six elements, differences between mean shifts were 0.32 V off, where 0.25 was allowed and predicting no change gives 0.44. That supports a large change's direction, and not its size. The other quantities are unchecked. No measured shift was compared for Lu. Measured with Ti alone, in other stacks: about +0.25 V for 1 nm of its oxide (Maeng et al., Applied Physics Letters 96, 082905, 2010).", "limits": "There is no silicon channel, gate metal or fixed charge, and the layer was put at the interface by hand. The potentials have no explicit long-range electrostatics. PET-MAD's energies favour large dipoles more than r²SCAN's do, so it probably exaggerates differences between layers. The slab's free faces can set its gap. The melt's height is fixed by an assumed volume for each oxide, which the added thickness mostly repeats.", "note": "This is one small glass. Its step scatters from glass to glass by 0.6 to 1.2 V, depending on the layer, so only the mean of many is a prediction. A state's shares are as the DFT code divides it among the atoms, and another division would give other shares.", "zero_of_the_shifts": "The blank only adds HfO₂ to HfO₂, which should shift nothing, yet its vacuum step lies 0.26 ± 0.05 V from that of the stack with no layer, for an unknown cause. So the zero of these shifts is unsure by about that much, and those from the blank were mostly more negative than the measured ones. This layer's mean shift is negative from the blank and positive from the stack with no layer, so the calculation doesn't show which way it moves a threshold.", "threshold_shift_of_all_cells_V": {"mean": -0.128, "standard_error": 0.069, "cells": 127, "mean_from_the_stack_with_no_layer": 0.135}, "r2SCAN": {"vacuum_step_hafnia_less_silica_eV": -1.786, "slab_gap_eV": 3.21, "highest_filled_state_shares": {"O": 0.92, "Si": 0.02, "Hf": 0.0, "Lu": 0.05, "Ti": 0.01}, "lowest_empty_state_shares": {"O": 0.23, "Si": 0.0, "Hf": 0.07, "Lu": 0.01, "Ti": 0.68}, "threshold_shift_V": 0.556, "largest_force_left_eV_per_angstrom": 0.09, "dopants": {"Lu": {"effective_coordination_number": 4.99, "oxygen_bond_angstrom": 2.186, "share_of_its_oxygens_on_Si": 0.17, "share_of_its_oxygens_on_Hf": 0.83}, "Ti": {"effective_coordination_number": 4.42, "oxygen_bond_angstrom": 1.878, "share_of_its_oxygens_on_Si": 0.24, "share_of_its_oxygens_on_Hf": 0.82}}, "Si_O_Si_bridges": 44, "oxygens_on_one_Si": 8, "O_O_bonds": 0}, "structure_from_the_learned_potentials": {"cell_angstrom": [10.5, 10.5, 29.0], "elements": "O Si O O Si Si O O O O O Si O Si O Si O O Si O O O O Si Si O Si O Si O Si O O O Si Si O O Si O O O Si O Si O Si Si Si O O O Si Si O O O Si O O O O O O O Si O O O O O O O O O Hf Hf O O O O O O O O Hf O O O O O O O Hf O O O O O O Hf Hf O O O O Hf O Hf Hf O O O Hf Hf O O O O Hf O O O Hf O Hf O O O Hf Hf Hf O Hf O Hf O Hf Hf Hf Hf O O Hf Lu O O O Ti O Lu Lu O O Ti O O O O Ti O O Lu O Ti O", "tags": "1000001100100110001011011011110010101011100100010011000011100010000010102122111222221221122212122111122111111221111212211121222222222211112211111111111111111111111111", "positions_angstrom": [[8.285, 9.49, 9.613], [5.124, 1.172, 6.207], [5.323, 3.706, 8.545], [8.865, 1.651, 5.91], [7.66, 2.62, 6.428], [10.136, 1.412, 6.88], [9.642, 5.652, 12.373], [3.724, 0.516, 10.348], [8.237, 4.099, 6.176], [4.528, 6.225, 8.551], [0.666, 0.348, 12.286], [8.641, 9.618, 8.036], [7.549, 8.554, 5.185], [3.814, 2.615, 13.416], [2.896, 3.236, 12.251], [0.167, 6.698, 8.571], [8.772, 8.165, 7.334], [3.753, 8.69, 9.012], [2.883, 9.996, 9.41], [9.89, 0.076, 7.758], [9.712, 4.226, 10.103], [4.656, 1.381, 12.666], [0.75, 8.021, 7.774], [8.152, 9.405, 13.235], [1.354, 9.382, 11.87], [2.434, 0.303, 8.07], [7.095, 8.939, 10.602], [7.857, 8.411, 11.945], [2.274, 3.839, 10.91], [3.422, 4.367, 9.962], [5.025, 7.752, 8.595], [9.002, 6.321, 5.366], [5.96, 1.9, 10.31], [10.246, 2.674, 7.908], [9.832, 1.255, 12.084], [6.013, 2.256, 8.742], [0.405, 8.145, 12.33], [3.163, 4.462, 7.147], [10.328, 2.803, 9.577], [1.382, 5.113, 11.318], [6.032, 10.024, 11.185], [3.552, 1.296, 5.826], [1.809, 5.321, 6.845], [9.341, 8.794, 14.236], [9.44, 5.14, 6.394], [1.423, 5.681, 8.398], [2.34, 0.419, 6.461], [10.362, 5.461, 10.949], [8.935, 7.883, 5.726], [7.305, 10.165, 7.312], [1.608, 9.461, 10.26], [9.935, 2.6, 13.032], [4.047, 4.688, 8.539], [1.264, 8.144, 6.225], [5.156, 1.198, 7.844], [0.493, 4.634, 6.125], [6.213, 7.889, 9.718], [5.078, 0.821, 11.176], [9.614, 1.658, 10.499], [9.471, 5.82, 7.872], [0.996, 1.225, 6.055], [10.416, 8.448, 5.322], [6.848, 9.597, 14.106], [2.024, 6.709, 5.979], [6.22, 2.295, 5.716], [6.49, 9.203, 6.264], [7.465, 2.416, 8.033], [5.609, 8.139, 7.119], [10.254, 6.844, 10.1], [2.268, 9.375, 5.938], [1.386, 2.78, 10.053], [5.518, 10.246, 5.529], [4.4, 5.019, 23.765], [5.138, 1.538, 20.205], [6.884, 10.268, 21.998], [8.359, 3.268, 23.384], [9.794, 6.752, 19.544], [8.562, 8.445, 19.962], [0.591, 0.614, 15.351], [1.634, 3.265, 21.999], [4.402, 8.517, 23.762], [6.881, 3.269, 22.002], [9.606, 3.276, 21.797], [4.402, 1.518, 23.762], [1.0, 6.684, 18.242], [5.769, 5.019, 22.292], [4.359, 10.27, 21.805], [2.694, 9.38, 12.739], [4.265, 10.153, 15.552], [1.634, 6.765, 22.001], [1.96, 1.513, 23.812], [9.654, 1.52, 23.751], [8.462, 1.986, 19.296], [0.521, 5.015, 22.284], [0.706, 8.105, 20.22], [7.214, 8.519, 23.813], [1.959, 5.012, 23.814], [5.03, 3.546, 18.412], [3.467, 5.296, 19.628], [9.144, 4.733, 18.454], [9.141, 5.569, 16.58], [0.524, 8.514, 22.281], [4.356, 6.77, 21.806], [3.1, 9.042, 19.284], [5.657, 8.833, 20.15], [0.557, 4.81, 16.302], [4.92, 5.473, 17.706], [8.702, 3.41, 15.385], [6.508, 3.579, 15.142], [0.524, 1.514, 22.281], [7.215, 1.517, 23.812], [10.316, 7.295, 15.968], [7.376, 10.263, 18.454], [9.206, 10.487, 19.593], [2.413, 7.109, 19.582], [1.96, 8.516, 23.812], [8.582, 7.132, 17.806], [6.883, 6.768, 22.002], [1.637, 10.265, 21.996], [1.793, 6.471, 16.273], [1.94, 8.864, 16.137], [0.402, 5.025, 20.23], [9.653, 5.02, 23.758], [10.217, 3.163, 19.318], [9.654, 8.516, 23.753], [8.36, 6.766, 23.385], [4.354, 3.273, 21.807], [9.607, 6.769, 21.796], [7.212, 5.018, 23.815], [3.105, 3.264, 23.391], [8.36, 10.266, 23.382], [5.771, 1.517, 22.29], [9.61, 10.268, 21.796], [3.106, 10.264, 23.388], [7.322, 3.855, 13.236], [6.995, 8.143, 18.661], [6.489, 5.09, 16.419], [3.801, 9.113, 17.169], [3.106, 6.764, 23.391], [5.772, 8.518, 22.29], [3.621, 3.342, 19.774], [3.468, 7.102, 17.617], [0.255, 1.38, 20.189], [10.309, 9.346, 16.191], [6.414, 10.293, 15.937], [4.652, 0.246, 18.126], [2.816, 2.111, 14.622], [3.197, 4.905, 16.473], [9.659, 1.753, 15.795], [1.454, 6.554, 14.259], [1.959, 3.205, 16.52], [6.5, 1.791, 18.469], [8.904, 5.797, 14.574], [6.059, 6.395, 18.979], [8.97, 4.185, 13.524], [5.753, 8.483, 17.045], [10.405, 2.389, 17.296], [2.027, 2.968, 18.707], [6.387, 1.962, 16.279], [4.484, 10.156, 19.872], [8.597, 0.363, 12.624], [8.673, 0.308, 16.063], [2.523, 10.455, 14.459], [4.825, 3.615, 14.143], [10.332, 7.077, 13.756], [10.234, 9.806, 18.069]]}, "structure_after_r2SCAN": {"cell_angstrom": [10.5, 10.5, 29.0], "elements": "O Si O O Si Si O O O O O Si O Si O Si O O Si O O O O Si Si O Si O Si O Si O O O Si Si O O Si O O O Si O Si O Si Si Si O O O Si Si O O O Si O O O O O O O Si O O O O O O O O O Hf Hf O O O O O O O O Hf O O O O O O O Hf O O O O O O Hf Hf O O O O Hf O Hf Hf O O O Hf Hf O O O O Hf O O O Hf O Hf O O O Hf Hf Hf O Hf O Hf O Hf Hf Hf Hf O O Hf Lu O O O Ti O Lu Lu O O Ti O O O O Ti O O Lu O Ti O", "tags": "1000001100100110001011011011110010101011100100010011000011100010000010102122111222221221122212122111122111111221111212211121222222222211112211111111111111111111111111", "positions_angstrom": [[8.288, 9.492, 9.611], [5.124, 1.172, 6.207], [5.323, 3.706, 8.545], [8.865, 1.651, 5.91], [7.66, 2.62, 6.428], [10.136, 1.412, 6.88], [9.564, 5.574, 12.312], [3.688, 0.493, 10.355], [8.237, 4.099, 6.176], [4.528, 6.225, 8.551], [0.668, 0.275, 12.294], [8.641, 9.618, 8.036], [7.549, 8.554, 5.185], [3.734, 2.553, 13.353], [2.817, 3.157, 12.189], [0.167, 6.698, 8.571], [8.772, 8.165, 7.334], [3.753, 8.69, 9.012], [2.862, 9.979, 9.4], [9.89, 0.076, 7.758], [9.684, 4.174, 10.08], [4.632, 1.347, 12.64], [0.75, 8.021, 7.774], [8.064, 9.354, 13.168], [1.302, 9.289, 11.801], [2.434, 0.303, 8.07], [7.082, 8.924, 10.563], [7.819, 8.348, 11.892], [2.25, 3.827, 10.865], [3.423, 4.38, 9.966], [5.025, 7.752, 8.595], [9.002, 6.321, 5.366], [5.938, 1.888, 10.304], [10.246, 2.674, 7.908], [9.827, 1.184, 12.077], [6.013, 2.256, 8.742], [0.298, 8.107, 12.271], [3.163, 4.462, 7.147], [10.327, 2.767, 9.562], [1.342, 5.083, 11.293], [6.023, 10.009, 11.142], [3.552, 1.296, 5.826], [1.809, 5.321, 6.845], [9.212, 8.716, 14.175], [9.44, 5.14, 6.394], [1.423, 5.681, 8.398], [2.34, 0.419, 6.461], [10.325, 5.417, 10.909], [8.935, 7.883, 5.726], [7.305, 10.165, 7.312], [1.552, 9.432, 10.198], [9.888, 2.502, 13.068], [4.047, 4.688, 8.539], [1.264, 8.144, 6.225], [5.156, 1.198, 7.844], [0.493, 4.634, 6.125], [6.221, 7.868, 9.691], [5.06, 0.795, 11.15], [9.646, 1.614, 10.502], [9.471, 5.82, 7.872], [0.996, 1.225, 6.055], [10.416, 8.448, 5.322], [6.727, 9.551, 13.982], [2.024, 6.709, 5.979], [6.22, 2.295, 5.716], [6.49, 9.203, 6.264], [7.465, 2.416, 8.033], [5.609, 8.139, 7.119], [10.224, 6.814, 10.09], [2.268, 9.375, 5.938], [1.391, 2.77, 9.987], [5.518, 10.246, 5.529], [4.144, 4.91, 23.602], [4.906, 1.426, 20.048], [6.628, 10.159, 21.835], [8.103, 3.159, 23.222], [9.572, 6.637, 19.382], [8.338, 8.342, 19.818], [0.474, 0.556, 15.274], [1.378, 3.156, 21.836], [4.146, 8.408, 23.599], [6.625, 3.16, 21.839], [9.35, 3.168, 21.634], [4.146, 1.409, 23.6], [0.791, 6.542, 18.078], [5.513, 4.91, 22.129], [4.103, 10.161, 21.642], [2.653, 9.23, 12.642], [4.117, 10.042, 15.413], [1.378, 6.656, 21.838], [1.704, 1.404, 23.65], [9.398, 1.411, 23.588], [8.247, 1.882, 19.136], [0.265, 4.906, 22.121], [0.488, 7.983, 20.053], [6.958, 8.41, 23.65], [1.703, 4.904, 23.651], [4.84, 3.433, 18.272], [3.253, 5.169, 19.47], [8.945, 4.646, 18.309], [8.989, 5.465, 16.431], [0.268, 8.405, 22.119], [4.1, 6.661, 21.644], [2.889, 8.903, 19.119], [5.435, 8.744, 19.984], [0.395, 4.676, 16.124], [4.728, 5.353, 17.566], [8.545, 3.359, 15.303], [6.383, 3.487, 15.03], [0.268, 1.405, 22.118], [6.959, 1.408, 23.649], [10.164, 7.18, 15.833], [7.173, 10.148, 18.258], [8.982, 10.372, 19.428], [2.188, 6.971, 19.419], [1.704, 8.407, 23.65], [8.378, 7.034, 17.647], [6.627, 6.659, 21.84], [1.381, 10.156, 21.833], [1.622, 6.34, 16.129], [1.772, 8.768, 15.984], [0.191, 4.92, 20.074], [9.396, 4.911, 23.595], [10.0, 3.051, 19.15], [9.398, 8.408, 23.59], [8.104, 6.657, 23.223], [4.098, 3.164, 21.644], [9.351, 6.66, 21.634], [6.956, 4.909, 23.652], [2.849, 3.155, 23.228], [8.104, 10.157, 23.22], [5.515, 1.408, 22.128], [9.354, 10.16, 21.634], [2.85, 10.155, 23.226], [7.219, 3.712, 13.116], [6.788, 8.025, 18.512], [6.295, 4.991, 16.292], [3.632, 8.988, 17.014], [2.85, 6.655, 23.228], [5.516, 8.409, 22.128], [3.413, 3.221, 19.614], [3.266, 6.978, 17.467], [0.03, 1.266, 20.029], [10.178, 9.255, 16.068], [6.256, 10.18, 15.826], [4.437, 0.135, 17.971], [2.728, 2.012, 14.528], [3.021, 4.768, 16.351], [9.498, 1.666, 15.636], [1.299, 6.423, 14.125], [1.793, 3.068, 16.374], [6.289, 1.682, 18.324], [8.692, 5.727, 14.448], [5.844, 6.286, 18.856], [8.844, 4.099, 13.439], [5.564, 8.35, 16.883], [10.2, 2.294, 17.163], [1.826, 2.849, 18.556], [6.218, 1.862, 16.144], [4.235, 10.046, 19.712], [8.574, 0.297, 12.58], [8.533, 0.218, 15.914], [2.377, 10.362, 14.327], [4.693, 3.602, 14.071], [10.188, 6.997, 13.659], [10.048, 9.686, 17.942]]}, "run_times": ["melt and quench of 2 cells with the learned potential PET-MAD, 64 runs (166 atoms): 2,174 to 5,168 s each on 4 vCPUs (AMD EPYC, Intel Xeon).", "r²SCAN relaxation, 128 runs (166 atoms): 127 to 1,199 s each on 16 vCPUs (AMD EPYC, Intel Xeon).", "HSE06 single point, 3 runs (166 atoms): 508 to 997 s each on 16 vCPUs (AMD EPYC, Intel Xeon)."]}